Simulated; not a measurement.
{"formula": "La2Ir3ZnP4", "space_group": "P-4m2", "property": "plasma frequency and Fermi velocity", "method": {"name": "r²SCAN", "program": "The DFT code and BoltzTraP2 26.3.1", "known_error": "In our tests on 28 metals, its plasma frequencies missed the measured ones by 13% in the median and were mostly too high, most of all in the magnets Fe and FeSn, at 1.7 and 2.6 times the measured."}, "notes": ["BoltzTraP2 interpolated the bands from 288 irreducible k-points. The sums over the Fermi surface are at 300 K, without spin–orbit coupling. The plasma frequency is Drude's, unscreened. All electrons are taken to have one mean free path λ, which isn't calculated. Correlations that make electrons heavier are left out."], "values": {"plasma_frequency_eV": 4.13, "rms_fermi_velocity_1e5_m_per_s": 5.88, "resistivity_times_mean_free_path_1e-16_ohm_m2": 17.5, "lowest_plasma_frequency_eV": 2.8, "highest_plasma_frequency_eV": 4.65, "resistivity_times_mean_free_path_along_best_axis_1e-16_ohm_m2": 14.0, "resistivity_times_mean_free_path_along_worst_axis_1e-16_ohm_m2": 34.9}, "structure": {"cell": {"a": 4.247, "c": 9.611}, "sites": [["La", "2g", 0, 0.5, 0.2576], ["Ir", "1a", 0, 0, 0], ["Ir", "2g", 0, 0.5, 0.6087], ["Zn", "1b", 0.5, 0.5, 0], ["P", "1c", 0.5, 0.5, 0.5], ["P", "1d", 0, 0, 0.5], ["P", "2g", 0, 0.5, 0.8617]], "relaxed_in": "r²SCAN", "starting_structure": "a calculated one from the Alexandria database"}, "ground_state": {"method": "r²SCAN", "program": "dft", "energy_above_hull_meV_per_atom": 67, "magnetic_order": "none"}, "notes_on_the_results": {"notes": ["The plasma frequency is 4.65 eV in the ab plane and 2.80 along c, with a root mean square of 4.13. On their own k-mesh, these sums have 0.33 states per eV and atom at the Fermi level.", "The resistivity times λ is 14.0 × 10⁻¹⁶ Ω m² in the ab plane and 34.9 along c, with a harmonic mean of 17.5."]}, "run_times": {"this_property": ["r²SCAN single point with band energies (10 atoms, 256 k-points, bands at 56 k-points): 17 s on 4 vCPUs (AMD EPYC).", "r²SCAN single point with band energies, 4 runs (10 atoms, 256 k-points): from 12 s (bands at 126 k-points) to 27 s (bands at 320 k-points) on 16 vCPUs (AMD EPYC), summing to 73 s.", "BoltzTraP2, band interpolation and Boltzmann transport, 3 runs (10 atoms, 5 bands): from 4 s (56 irreducible k-points) to 4 s (288 irreducible k-points) on 4 vCPUs (AMD EPYC), summing to 12 s.", "Together these used 21 vCPU-minutes."]}}